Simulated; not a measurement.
{"formula": "K3Ca2HgF9", "space_group": "P-3m1", "property": "band gap", "method": {"name": "HSE06, without phonons or spin–orbit coupling, but for the values that name the coupling", "program": "dft"}, "notes": ["The change that spin–orbit coupling makes to the gap is from HSE06 made self-consistent with it."], "values": {"band_gap_eV": 5.61, "gap_type": "indirect", "valence_top_at": "A", "conduction_bottom_at": "Γ", "least_direct_gap_eV": 5.67, "least_direct_gap_at": "Γ", "band_gap_with_spin_orbit_eV": 5.48, "least_direct_gap_with_spin_orbit_eV": 5.54}, "structure": {"cell": {"a": 6.295, "c": 7.709}, "sites": [["K", "1a", 0, 0, 0], ["K", "2d", "1/3", "2/3", 0.3546], ["Ca", "2d", "1/3", "2/3", 0.84], ["Hg", "1b", 0, 0, 0.5], ["F", "3e", 0.5, 0, 0], ["F", "6i", 0.1715, 0.8285, 0.6668]], "relaxed_in": "r²SCAN", "starting_structure": "a calculated one from the Alexandria database"}, "ground_state": {"method": "r²SCAN", "program": "dft", "energy_above_hull_meV_per_atom": 49, "band_gap_eV": 4.26, "band_gap_with_spin_orbit_eV": 4.13, "magnetic_order": "none"}, "notes_on_the_results": {"on_the_method": {"known_error": "In our tests on ten ionic halides to which it gave 4 to 6 eV, HSE06 was 1.1 to 2.6 eV narrower than the measured band gap."}}, "run_times": {"this_property": ["HSE06 single point with band energies (15 atoms, 18 k-points, bands at 2 k-points): 17 s on 16 vCPUs (Intel Xeon).", "HSE06 single point (15 atoms, 18 k-points): 6 s on 16 vCPUs (AMD EPYC).", "HSE06+SOC single point (15 atoms, 18 k-points): 74 s on 16 vCPUs (Intel Xeon).", "Together these used 26 vCPU-minutes."]}}